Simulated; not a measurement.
{"formula": "CaZn2", "space_group": "Imma", "property": "surface energy and work function", "of": {"face": "(0 1 1)", "termination": "Ca, with Zn at 0.15 Å beneath it as cut"}, "method": {"name": "r²SCAN on a slab", "program": "our DFT code", "known_error": "In our r²SCAN tests, work functions were 0.2 eV too low on average and up to 0.7 (37 faces of 16 crystals), and five elements' mean surface energies within 21% of measurement; compounds' are untested."}, "notes": ["The surface stress is rough: in our test on one face of a metal, it went from 0.8 to 1.9 N/m with the mesh and the thickness.", "The cut breaks 25.3 Ca–Zn (3.13 to 3.33 Å), 12.7 Ca–Ca (3.72 to 3.74 Å) and 4.2 Zn–Zn (2.61 Å) bonds per nm², for the two new faces together.", "The slab is bare and stoichiometric. A learned potential (PET-OMat) chose its cut and starting positions, from which r²SCAN relaxed it. A reconstruction may have been missed, and no other thickness was tried."], "caution": "The crystal's structure or ground state is in some doubt; see the notes after the results.", "values": {"surface_energy_J_per_m2": 0.7, "work_function_eV": 2.76, "tensile_surface_stress_averaged_over_directions_N_per_m": 0.6, "outer_atoms_move_out_from_slab_middle_A": {"Ca": 0.02}}, "structure": {"cell": {"a": 4.536, "b": 7.329, "c": 7.44}, "sites": [["Ca", "4e", 0, 0.25, 0.0516], ["Zn", "8h", 0, 0.0636, 0.6636]], "relaxed_in": "r²SCAN", "starting_structure": "a calculated one from the Materials Project", "slab": {"atoms": 18, "thickness_A": 15.7, "surface_cell": {"a": 4.54, "b": 5.69, "gamma": 66.5}}}, "ground_state": {"method": "r²SCAN", "program": "our DFT code", "energy_above_hull_meV_per_atom": 0, "magnetic_order": "none"}, "notes_on_the_results": {"notes": ["The remaining notes are on the crystal's structure and ground state.", "Only estimates put some other structures of this formula higher, so one may still be lower. They rest on stored DFT results in ABINIT's r²SCAN, shifted by a fit to the scale of our DFT code's r²SCAN. Only the shift depends on structures that a learned potential relaxed."]}, "run_times": {"this_property": ["The learned potential PET-OMat, first guess at the structure, which DFT may not use (6 atoms): 9 s on 4 vCPUs (Intel Xeon).", "The learned potential PET-OMat, screening and relaxations of candidate slabs, 3 runs (at most 112 atoms): from 51 s (1 face) to 2.4 min (12 faces) on 16 vCPUs (AMD EPYC), summing to 4.1 min.", "Our DFT code, r²SCAN relaxation in a fixed cell (18 atoms, 64 k-points, cell with vacuum, 3 steps): 3 s on one H100 GPU.", "Our DFT code, r²SCAN relaxation in a fixed cell, 2 runs (24 atoms, 49 k-points, cell with vacuum): 20 s (3 steps) and 28 s (4 steps) on 16 vCPUs (AMD EPYC).", "Our DFT code, r²SCAN single point (18 atoms, 144 k-points, cell with vacuum): 90 s on 4 vCPUs (Intel Xeon Platinum 8488C).", "Our DFT code, r²SCAN single point, 5 runs: from 14 s (6 atoms, 1,700 k-points) to 44 s (24 atoms, 100 k-points, cell with vacuum) on 16 vCPUs, summing to 2.3 min.", "Together these used 2.0 vCPU-hours and 3 s of an H100.", "These runs were for 3 cuts of its faces together."]}}